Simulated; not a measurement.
{"formula": "In2Se3", "space_group": "Cc", "property": "electric field gradients and quadrupole couplings", "method": {"name": "r²SCAN+rVV10", "program": "dft", "known_error": "In our tests on 74 crystals, 83 quadrupole couplings of various elements lay typically 10% from the measured ones, and within 25% four times in five, though small ones can be far off."}, "notes": ["The gradients are for atoms at rest. Vzz is the tensor's principal value of largest size. A coupling is the size of eQVzz/h, for the isotope's tabulated quadrupole moment Q (Stone, IAEA, INDC(NDS)-0833, 2021). A site's number counts its element's sites in the structure's order.", "Spin–orbit coupling is left out, which can move the gradients at and beside In. In our tests it moved some heavy elements' by next to nothing, and Bi's in Bi₂Se₃ by over half."], "caution": "The crystal's structure or ground state is in some doubt; see the notes after the results.", "structure": {"cell": {"a": 7.093, "b": 12.275, "c": 7.077, "beta": 109.23}, "sites": [["In", "4a", 0, 0.0847, 0], ["In", "4a", 0.0281, 0.2558, 0.5036], ["Se", "4a", 0.1249, 0.4243, 0.3517], ["Se", "4a", 0.138, 0.2669, 0.8956], ["Se", "4a", 0.1781, 0.0801, 0.3912]], "relaxed_in": "r²SCAN+rVV10", "starting_structure": "a calculated one from the Alexandria database"}, "values": {"sites": {"In1": {"Vzz_1e21_V_per_m2": -9.08, "asymmetry": 0.1, "Vzz_axis": "towards a neighbouring Se", "isotope": "115In", "quadrupole_coupling_size_MHz": 169, "highest_NQR_line_MHz": 28.2}, "In2": {"Vzz_1e21_V_per_m2": -7.95, "asymmetry": 0.28, "Vzz_axis": "towards a neighbouring Se", "isotope": "115In", "quadrupole_coupling_size_MHz": 148, "highest_NQR_line_MHz": 24.6}, "Se1": {"Vzz_1e21_V_per_m2": -34.2, "asymmetry": 0.25}, "Se2": {"Vzz_1e21_V_per_m2": -13.9, "asymmetry": 0.06}, "Se3": {"Vzz_1e21_V_per_m2": -12.8, "asymmetry": 0.02}}}, "ground_state": {"method": "r²SCAN+rVV10", "program": "dft", "energy_above_hull_meV_per_atom": 9, "magnetic_order": "none"}, "notes_on_the_results": {"notes": ["By Löwdin's projections, In1's p orbital along the axis of Vzz holds 0.55 electrons, and the two across it 0.51 each on average; In2's p orbital along the axis of Vzz holds 0.55 electrons, and the two across it 0.51 each on average. These counts move charge from anions to cations, so they compare only between sites with like neighbours, and to about 0.03 electron. In our tests an imbalance of under 0.2 electron followed the gradient poorly.", "The remaining notes are on the crystal's structure and ground state.", "The crystal lies 9 meV per atom above another structure of this formula, one built by analogy with a form of In₂S₃, in space group I4_1/amd.", "At its size, the gap in r²SCAN+rVV10 is typically 20 to 40% too narrow, by our tests, and can be under half the real one."]}, "run_times": {"this_property": ["r²SCAN+rVV10 single point with electric field gradients (10 atoms, 135 k-points): 13 s on 16 vCPUs (AMD EPYC).", "r²SCAN+rVV10 single point (10 atoms, 135 k-points): 17 s on 16 vCPUs (AMD EPYC).", "Together these used 8.0 vCPU-minutes."]}}